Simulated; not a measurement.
{"formula": "Zr5AgSn3", "space_group": "P6_3/mcm", "property": "electric field gradients and quadrupole couplings", "method": {"name": "r²SCAN", "program": "dft", "known_error": "In our tests on 74 crystals, 83 quadrupole couplings of various elements lay typically 10% from the measured ones, and within 25% four times in five, though small ones can be far off."}, "notes": ["The gradients are for atoms at rest. Vzz is the tensor's principal value of largest size. A coupling is the size of eQVzz/h, for the isotope's tabulated quadrupole moment Q (Stone, IAEA, INDC(NDS)-0833, 2021). A site's number counts its element's sites in the structure's order.", "Spin–orbit coupling is left out, which can move the gradients at and beside Sn. In our tests it moved some heavy elements' by next to nothing, and Bi's in Bi₂Se₃ by over half."], "caution": "Some of these results are doubtful; see the notes after them.", "structure": {"cell": {"a": 8.735, "c": 5.925}, "sites": [["Zr", "4d", "1/3", "2/3", 0], ["Zr", "6g", 0.2843, 0, 0.25], ["Ag", "2b", 0, 0, 0], ["Sn", "6g", 0.6235, 0, 0.25]], "relaxed_in": "r²SCAN", "starting_structure": "a calculated one from the Materials Cloud three-dimensional crystals database, as copied in the data set Massive Atomic Diversity"}, "values": {"sites": {"Zr1": {"Vzz_1e21_V_per_m2": 0.96, "asymmetry": 0.0, "Vzz_axis": "along c (towards a neighbouring Zr)", "isotope": "91Zr", "quadrupole_coupling_size_MHz": 4.1, "highest_NQR_line_MHz": 1.23}, "Zr2": {"Vzz_1e21_V_per_m2": -3.66, "asymmetry": 0.1, "Vzz_axis": "at right angles to c", "isotope": "91Zr", "quadrupole_coupling_size_MHz": 15.6, "highest_NQR_line_MHz": 4.67}, "Ag": {"Vzz_1e21_V_per_m2": -2.41, "asymmetry": 0.0}, "Sn": {"Vzz_1e21_V_per_m2": 5.51, "asymmetry": 0.78}}}, "ground_state": {"method": "r²SCAN", "program": "dft", "energy_above_hull_meV_per_atom": 13, "magnetic_order": "none"}, "notes_on_the_results": {"notes": ["At Ag and Sn, a coarser mesh of k-points may change the gradient by up to a quarter, or by 0.04 × 10²¹ V/m² where it is small."]}, "run_times": {"this_property": ["r²SCAN single point with electric field gradients, 2 runs (18 atoms): 11 s (704 k-points) and 11 s (324 k-points) on 16 vCPUs (AMD EPYC)."]}}